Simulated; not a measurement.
{"formula": "Ag2SO4", "space_group": "Fddd", "property": "orbital make-up of the electronic states", "method": {"name": "r²SCAN, with Löwdin's projections of the states", "program": "our DFT code", "known_error": "In our tests on 61 crystals, our DFT code and VASP agreed within 0.05 eV on a centre and 1 point on a share nine times in ten, but another choice of orbitals often changes a share by 10 to 60% of itself, and typically moves a centre by 0.1 eV, or by 0.3 for an early metal's d and 0.7 for a metal's p."}, "notes": ["Our DFT code projects the states on free atoms' orbitals, made orthogonal by Löwdin's method, and our own script averages over energy, so counts and shares are approximate.", "A shell's centre is the mean energy of the middle 80% of its filled states, over all its element's atoms, and its marks are the means around their 10% and 90% points. Its count includes its share of the bonds, so a formally empty shell has one too.", "What a shell has below the lowest energy that is counted, as in the 2s bands of N, O and F, is left out, so its count can be short.", "Energies are from the valence-band top, and states are counted down to −12 eV. A shell may have gaps between its marks, so its centre is a mean and needn't be a level. Weight in a distant band can pull a mark far out, and the centre too.", "The shares of the highest filled and the lowest empty state are means over any states that are degenerate with them. Those within 0.3 eV can differ, since a flatter band nearby can outweigh that state.", "The remaining notes are on the crystal's structure and ground state.", "r²SCAN puts Cu's and Ag's filled d levels too high, so such a compound's gap is typically 0.8 to 1.5 eV too narrow, and can close."], "caution": "Some of these results are doubtful; see the notes after them.", "values": {"filled_shells": {"Ag 4d": {"electrons_per_atom": 9.9, "centre_eV": -1.75, "lower_mark_eV": -3.4, "upper_mark_eV": -0.8}, "S 3p": {"electrons_per_atom": 1.2, "centre_eV": -7.5, "lower_mark_eV": -8.0, "upper_mark_eV": -4.4}, "O 2p": {"electrons_per_atom": 4.9, "centre_eV": -4.37, "lower_mark_eV": -8.1, "upper_mark_eV": -1.2}}, "shares_within_0.3_eV_of_the_valence_band_top_percent": {"Ag 4d": 58, "O 2p": 40, "the rest": 2}, "shares_within_0.3_eV_of_the_conduction_band_bottom_percent": {"Ag 4d": 4, "O 2p": 3, "the rest": 94}, "shares_of_the_highest_filled_state_percent": {"Ag 4d": 56, "O 2p": 43, "the rest": 1}, "shares_of_the_lowest_empty_state_percent": {"Ag 4d": 4, "the rest": 96}}, "structure": {"origin_choice": 2, "cell": {"a": 5.573, "b": 10.964, "c": 12.539}, "sites": [["Ag", "16f", 0.125, 0.4262, 0.125], ["S", "8a", 0.125, 0.125, 0.125], ["O", "32h", 0.0267, 0.2955, 0.4436]], "relaxed_in": "r²SCAN", "starting_structure": "a calculated one from the Materials Project"}, "ground_state": {"method": "r²SCAN", "program": "our DFT code", "energy_above_hull_meV_per_atom": 0, "magnetic_order": "none"}, "notes_on_the_results": {"notes": ["The rest of the states lies in shells that aren't named, such as most elements' outer s, or in no orbital, as between the atoms. At the conduction-band bottom it is so large that the named shells are a poor description. Most metals' empty p shells aren't projected on, so their neighbours' counts and shares take in part of that weight.", "The remaining notes are on the crystal's structure and ground state.", "The crystal's relaxation began in space group P1 with 14 atoms in the primitive cell, and ended within 0.03 Å of the higher symmetry of space group Fddd."]}, "run_times": {"this_property": ["Our DFT code, r²SCAN single point with density of states (14 atoms, 120 k-points, 1,080-point k-mesh for the density of states): 81 s on 16 vCPUs (AMD EPYC)."]}}